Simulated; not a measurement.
{"formula": "BiSb3Te6", "space_group": "Cm", "property": "point defect", "of": {"defect": "Sb on Bi's site"}, "method": {"name": "r²SCAN+rVV10 supercell at one k-point, searched from several starting structures in PBEsol, corrected for its size, and set against HSE06's band edges", "program": "VASP 6.6.1, with our DFT code for the band edges and the permittivity, and pydefect 0.10.1 for the correction", "known_error": "This sort of defect wasn't checked systematically, but donors' levels deeper than 0.1 eV were 0.4 eV from measured ones on average, and anion vacancies' 0.6 eV; formation energies were 0.5 eV off for Schottky and Frenkel pairs, nearly all in halides, and a like calculation of neutral oxygen vacancies was 0.8 eV off."}, "notes": ["An electron that might trap itself beside it wasn't sought. Only the nearest neighbours are listed, so longer bonds may be left out.", "The remaining notes are on the crystal's structure and ground state.", "The ground state's two gaps alone don't show whether spin–orbit coupling has inverted the bands.", "Without spin–orbit coupling, the gap in r²SCAN+rVV10 of a compound of Pb, Bi or Po can be far wider than the real one, as it is in PbTe and Bi₂Te₃.", "With spin–orbit coupling a gap in r²SCAN+rVV10 is usually too narrow, unless the bands are inverted, so it needn't be nearer the real one than the gap without."], "caution": "Some of these results are doubtful; see the notes after them.", "values": {"host_band_gap_eV": 0.52, "stable_charges": [0], "transition_levels": [], "formation_energy_with_fermi_level_at_valence_band_top_eV": {"0": -0.06}, "formation_energy_with_fermi_level_in_mid_gap_eV": -0.06, "growth_for_these_energies": {"favours_the_defect": "most", "chemical_potentials_from_elements_at_0_K_eV": {"Sb": 0.0, "Bi": -0.39}, "in_equilibrium_with": ["solid Sb₂Te₃ from the Materials Project"]}, "opposite_growth": {"chemical_potentials_from_elements_at_0_K_eV": {"Sb": -0.33, "Bi": -0.67}, "in_equilibrium_with": ["solid Bi₂Te₃ from the Materials Project"], "adds_to_formation_energy_eV": 0.05}}, "structure": {"cell": {"a": 20.88, "b": 4.313, "c": 7.473, "beta": 96.87}, "sites": [["Bi", "2a", 0, 0, 0], ["Sb", "2a", 0.1931, 0, 0.3981], ["Sb", "2a", 0.4961, 0, 0.5022], ["Sb", "2a", 0.6881, 0, 0.8981], ["Te", "2a", 0.095, 0, 0.6962], ["Te", "2a", 0.2715, 0, 0.0896], ["Te", "2a", 0.4147, 0, 0.7988], ["Te", "2a", 0.5965, 0, 0.2028], ["Te", "2a", 0.7718, 0, 0.5937], ["Te", "2a", 0.9153, 0, 0.3132]], "relaxed_in": "r²SCAN+rVV10", "starting_structure": "a calculated one from the Alexandria database"}, "ground_state": {"method": "r²SCAN+rVV10", "program": "our DFT code", "energy_above_hull_meV_per_atom": 0, "magnetic_order": "none"}, "notes_on_the_results": {"notes": ["Charges from +2 to −2 were calculated, in a supercell of 50 atoms whose images lie 11.4 Å apart. There, at one mean-value k-point, away from Γ, VASP relaxed 13 defect structures with PBEsol, and then, with r²SCAN+rVV10, the best at each charge that the defect held. A relaxation stops, often at its first step in the second functional, once it is predicted to gain under 4 meV more in the first or 8 meV in the second, and that gain is counted. One that runs out of steps may have up to 50 meV left. The size correction (after Kumagai and Oba) uses a static permittivity of 24 to 196 by axis, from our DFT code's perturbation theory with r²SCAN. That functional gives this crystal a direct gap of only 0.38 eV, so the permittivity is a rough one, from a coarse k-mesh that avoids the points of high symmetry.", "Aligned by the mean electrostatic potential, HSE06's valence-band top lies 0.12 eV below r²SCAN+rVV10's, and its conduction-band bottom 0.04 eV above r²SCAN+rVV10's, whose gap is 0.35 eV with the supercell's settings. These values leave out spin–orbit coupling, which narrows the ground state's gap by 0.29 eV. Unless it is said below, a deep level stays put while those edges move, so its depth changes by that edge's shift.", "The defect is neutral at every Fermi level, with no level in the gap.", "At a charge of 0, it has 6 Te at 3.01 to 3.20 Å, where Bi had 6 Te at 3.07 to 3.21 Å.", "When neutral it costs about nothing, so it mixes freely with the host."]}, "run_times": {"this_property": ["Our DFT code, r²SCAN single point, 2 runs (10 atoms): 8 s (36 k-points) and 26 s (135 k-points) on 4 vCPUs (AMD EPYC).", "Our DFT code, r²SCAN single point with band energies (10 atoms, 80 k-points, bands at 130 k-points): 25 s on 16 vCPUs (AMD EPYC).", "Our DFT code, r²SCAN single point with band energies, 3 runs (10 atoms): from 19 s (64 k-points, bands at 4 k-points) to 23 s (80 k-points, bands at 5 k-points) on 4 vCPUs (AMD EPYC), summing to 63 s.", "Our DFT code, HSE06 single point with band energies (10 atoms, 64 k-points, bands at 6 k-points): 6.8 min on 16 vCPUs (AMD EPYC).", "Our DFT code, r²SCAN DFPT permittivity and Born charges with their ground state (10 atoms, 25 k-points): 2.1 min on 16 vCPUs (AMD EPYC).", "Our DFT code, r²SCAN DFPT Γ-point phonons with their ground state (10 atoms, 25 k-points): 9.8 min on 16 vCPUs (AMD EPYC).", "pydefect, finite-size charge corrections, 12 runs: 2 to 4 s each on 4 vCPUs (Intel Xeon), summing to 30 s.", "Its runs, timed or not, include those on the perfect crystal, and any on an element, but not those behind its hull of competing phases."]}}